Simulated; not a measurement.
{"formula": "Mg2Rh2IrZn5", "space_group": "P4/mbm", "property": "orbital make-up of the electronic states", "method": {"name": "r²SCAN, with Löwdin's projections of the states", "program": "our DFT code", "known_error": "In our tests on 61 crystals, our DFT code and VASP agreed within 0.05 eV on a centre and 1 point on a share nine times in ten, but another choice of orbitals often changes a share by 10 to 60% of itself, and typically moves a centre by 0.1 eV, or by 0.3 for an early metal's d and 0.7 for a metal's p."}, "notes": ["Our DFT code projects the states on free atoms' orbitals, made orthogonal by Löwdin's method, and our own script averages over energy, so counts and shares are approximate.", "A shell's centre is the mean energy of the middle 80% of its filled states, over all its element's atoms, and its marks are the means around their 10% and 90% points. Its count includes its share of the bonds, so a formally empty shell has one too.", "In our tests against measurement (in arXiv:1505.05245 and arXiv:2007.11150), r²SCAN put the d states of Zn and Cd 1.6 to 3.2 eV too high.", "Energies are from the Fermi level, and states are counted down to −12 eV, or −17 for Zn 3d. A shell may have gaps between its marks, so its centre is a mean and needn't be a level. Weight in a distant band can pull a mark far out, and the centre too.", "Densities of states are of both spins, and are converged to about 5%, except beside narrow peaks and in dips. Those at the Fermi level are averaged over about 0.1 eV, so beside a steep edge they take in its tail.", "These states are calculated without spin–orbit coupling, which would split Ir 5d."], "caution": "Some of these results are doubtful; see the notes after them.", "structure": {"cell": {"a": 8.802, "c": 3.902}, "sites": [["Mg", "4g", 0.1712, 0.6712, 0], ["Rh", "4g", 0.3742, 0.8742, 0], ["Ir", "2a", 0, 0, 0], ["Zn", "2c", 0, 0.5, 0.5], ["Zn", "8j", 0.071, 0.1949, 0.5]], "relaxed_in": "r²SCAN", "starting_structure": "a calculated one from the Alexandria database"}, "values": {"filled_shells": {"Rh 4d": {"electrons_per_atom": 9.0, "centre_eV": -2.44, "lower_mark_eV": -4.5, "upper_mark_eV": -1.2}, "Ir 5d": {"electrons_per_atom": 8.6, "centre_eV": -2.36, "lower_mark_eV": -4.7, "upper_mark_eV": -1.0}, "Zn 3d": {"electrons_per_atom": 10.0, "centre_eV": -7.47, "lower_mark_eV": -7.9, "upper_mark_eV": -7.0}}, "states_at_the_fermi_level_per_eV_per_atom": 0.48, "mean_states_per_eV_per_atom_in_ranges_from_the_fermi_level": {"−1.5 to 0 eV": 0.52, "−0.3 to 0 eV": 0.41, "0 to 0.3 eV": 0.43, "0 to 1.5 eV": 0.32}, "shares_at_the_fermi_level_percent": {"Rh 4d": 23, "Ir 5d": 21, "Zn 3d": 1, "the rest": 55}, "states_at_the_fermi_level_per_eV_per_atom_of_its_element": {"Rh 4d": 0.56, "Ir 5d": 0.98, "Zn 3d": 0.009}}, "ground_state": {"method": "r²SCAN", "program": "our DFT code", "energy_above_hull_meV_per_atom": 84, "magnetic_order": "none"}, "notes_on_the_results": {"notes": ["Within 1.5 eV of the Fermi level the density of states, per eV and atom and averaged over about 0.1 eV, is highest (1.00) at the lower end of that range. Within 1.5 eV of the Fermi level it is lowest (0.23) at −0.70 eV.", "The rest of the states lies in shells that aren't named, such as most elements' outer s, or in no orbital, as between the atoms. At the Fermi level it is so large that the named shells are a poor description. Most metals' empty p shells aren't projected on, so their neighbours' counts and shares take in part of that weight."]}, "run_times": {"this_property": ["Our DFT code, r²SCAN single point with density of states (20 atoms, 144 k-points, 1,088-point k-mesh for the density of states): 65 s on 16 vCPUs (Intel Xeon)."]}}